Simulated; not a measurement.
{"formula": "Cs2GeOSeS", "space_group": "C2/m", "property": "spin–orbit splittings at the band edges", "method": {"name": "r²SCAN with spin–orbit coupling", "program": "dft", "known_error": "In our tests on 11 semiconductors with no atom heavier than tellurium, r²SCAN's split-off energies were typically 5% under the measured ones (in Carrier and Wei, arXiv:cond-mat/0403409), while its gaps are usually too narrow, and its spin splittings have had only one test against measurement (Sakano et al., arXiv:1205.3005)."}, "notes": ["The bands, and so the gap, were made self-consistent with spin–orbit coupling, with no atom moved.", "The crystal has an inversion, which with time reversal keeps every level twofold, so no band's spins are split.", "Coordinates of k are in the reciprocal axes of the conventional cell.", "The remaining notes are on the crystal's structure and ground state.", "The gap in r²SCAN+rVV10 is typically 20 to 30% too narrow, by our tests."], "values": {"r²SCAN_gap_without_the_coupling_eV": 3.03, "r²SCAN_gap_with_the_coupling_eV": 3.01, "valence_top_at": "zone-boundary point k = (1, 0, 0)", "conduction_bottom_at": "Γ", "valence_spin_splitting_meV": 0, "valence_spin_splitting_coefficient_α_eV_Å": 0, "conduction_spin_splitting_meV": 0, "conduction_spin_splitting_coefficient_α_eV_Å": 0}, "structure": {"cell": {"a": 13.981, "b": 7.045, "c": 9.975, "beta": 129.52}, "sites": [["Cs", "4i", 0.0651, 0, 0.3231], ["Cs", "4i", 0.2677, 0, 0.166], ["Ge", "4i", 0.3963, 0, 0.8354], ["O", "4g", 0, 0.3182, 0], ["Se", "4i", 0.4034, 0, 0.6123], ["S", "4i", 0.2167, 0, 0.7702]], "relaxed_in": "r²SCAN+rVV10", "starting_structure": "a calculated one from the Open Quantum Materials Database"}, "ground_state": {"method": "r²SCAN+rVV10", "program": "dft", "energy_above_hull_meV_per_atom": 17, "magnetic_order": "none"}, "notes_on_the_results": {"notes": ["Without the coupling, the valence edge at the zone-boundary point k = (1, 0, 0) has three levels within 267 meV. With it, the second pair of levels there lies 176 meV lower than the first, and the third 315 meV lower. The closest fit to one threefold level has a split-off energy of 143 meV. That doesn't count as a value, since without the coupling another level lies only 137 meV beyond them, and may be among those pairs.", "Without the coupling, the conduction edge isn't a threefold level that lies clear of the other bands, so it gets no split-off energy."]}, "run_times": {"this_property": ["r²SCAN single point, 2 runs (12 atoms): 19 s (36 k-points) and 40 s (108 k-points) on 4 vCPUs (Intel Xeon).", "r²SCAN single point with band energies (12 atoms, 36 k-points, bands at 61 k-points): 17 s on 16 vCPUs (Intel Xeon).", "r²SCAN single point with band energies (12 atoms, 36 k-points, bands at 10 k-points): 23 s on 4 vCPUs (Intel Xeon).", "r²SCAN+SOC single point with band energies (12 atoms, 36 k-points, with a search for the band edges over many further k-points): 20 s on 16 vCPUs (Intel Xeon).", "Together these used 15 vCPU-minutes."]}}